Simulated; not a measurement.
{"material": "amorphous B₅₆Al₂₃Na₂₁ oxide", "family": "silicate glasses and oxynitrides", "design": {"base": "B", "second": "Na", "second_percent": 21, "third": "Al", "third_percent": 23, "fourth": null, "fourth_percent": 0, "nitrogen": 0}, "nominal_atomic_percent": {"Al": 10.04, "B": 24.45, "Na": 9.17, "O": 56.33}, "method": "One cell of this glass, which learned potentials quenched from the melt and DFT then relaxed. One cell's values scatter about the glass's. Springs kept the hot anions from pairing. So fast a quench leaves more disorder than a real glass has, and the composition may really crystallise or unmix. VASP then calculated the cells in r²SCAN+rVV10 at one k-point, without spin. A cell counts as relaxed if no force is over 0.15 eV/Å. A learned potential proposes how the ions follow a strain or a field, and directions in which it slides are pinned. That can leave one cell's modulus a fifth too high. The moduli are Voigt's averages, an upper bound. Neighbours are counted within 1.32 times the cation's usual distance to its three nearest anions, and their means are over the cations. The mean bond length averages each kind of bond's median. The formation energy is from the elements' crystals and molecules, whose runs had their own cutoff and k-meshes, with no correction. The electrons' responses are plain r²SCAN's. The spectrum is of independent electrons on a finer mesh, with the empty bands raised by HSE06's shift. Tauc's line is fitted where α is 30,000 to 200,000 per cm, and no gap is given where it ends well below the cells' lowest transitions. The index is at 633 nm, from ε∞ in a finite field, with that spectrum's dispersion.", "check_against_measurements": {"summary": "Against measurements on dense films and bulk glasses of oxides and oxynitrides, this method's mean error, and its root-mean-square error in a change, were: density 1% low and 5% (45 cases); Young's modulus 18% low and 21% (29 cases); index 1% high and 3% (34 cases); dielectric constant κ 3% low and 37% (76 cases); Tauc gap 13% low and 23% (31 cases, and 1 with no value). Over amorphous materials of all sorts, they were 1% high and 2% for 50 bond lengths, and 1% high and 13% for 53 coordination numbers. No formation energy or thermal conductivity was compared.", "properties": {"density": {"bar": "met", "least_change_taken_as_resolved": "12%"}, "Young's modulus": {"bar": "missed, with an error in a change of 21% (23% among films), against a bar of 11% and 64% for predicting no change", "least_change_taken_as_resolved": "26%"}, "refractive index": {"bar": "missed, with an error in a change of 4.1% among films, against a bar of 3.5% and 19% for predicting no change", "least_change_taken_as_resolved": "7%"}, "dielectric constant κ": {"bar": "missed, with an error in a change of 37% (45% among films), against a bar of 15% and 90% for predicting no change", "least_change_taken_as_resolved": "57%"}, "Tauc gap": {"bar": "missed, with an error in a change of 23%, against a bar of 9% and 39% for predicting no change", "least_change_taken_as_resolved": "26%"}, "mean bond length": {"bar": "missed, with an error in a change of 2.7% among films, against a bar of 2% and 22% for predicting no change", "least_change_taken_as_resolved": "4%"}, "mean coordination number": {"bar": "missed, with an error in a change of 13% (15% among films), against a bar of 10% and 69% for predicting no change", "least_change_taken_as_resolved": "17%"}}}, "atoms_in_the_cell": {"Al": 10, "B": 25, "Na": 9, "O": 57}, "density_g_per_cm3": 2.13, "youngs_modulus_gpa": 34.742, "mean_coordination": 3.841, "mean_bond_length_angstrom": 1.8, "formation_energy_ev_per_atom": -2.669, "static_dielectric_constant": 5.929, "refractive_index": 1.484, "tauc_gap_ev": 6.826, "bulk_modulus_gpa": 24.822, "shear_modulus_gpa": 13.713, "electronic_dielectric_constant": 2.176, "hse06_gap_between_levels_at_gamma_ev": 5.836, "failures": [], "structure_from_the_learned_potential": {"cubic_cell_side_angstrom": 11.063, "positions_angstrom": {"Al": [[1.864, 1.537, 4.564], [6.483, 5.855, 10.012], [1.258, 6.623, 4.365], [8.226, 2.14, 2.103], [5.662, 5.607, 4.507], [10.953, 0.484, 9.187], [0.965, 2.454, 0.119], [6.511, 9.759, 10.554], [6.522, 0.221, 4.104], [1.595, 3.222, 8.591]], "B": [[0.641, 10.924, 6.528], [9.908, 6.512, 7.01], [4.371, 6.878, 0.574], [6.278, 3.508, 8.624], [1.033, 5.074, 10.552], [7.326, 10.419, 1.743], [3.858, 10.455, 4.477], [3.599, 6.996, 2.894], [8.667, 0.618, 10.951], [9.736, 7.326, 4.622], [8.354, 9.519, 4.009], [10.499, 8.004, 8.927], [6.04, 5.648, 7.34], [4.257, 8.682, 9.023], [2.073, 9.047, 5.645], [6.078, 2.91, 4.285], [3.49, 2.046, 9.885], [10.947, 1.779, 2.478], [2.084, 7.191, 10.965], [7.547, 4.432, 2.796], [1.578, 3.943, 5.791], [1.236, 9.214, 9.993], [8.426, 7.599, 10.071], [5.769, 1.152, 9.346], [10.465, 4.095, 6.994]], "Na": [[8.36, 10.253, 8.049], [10.386, 5.726, 1.729], [4.502, 2.477, 6.478], [8.823, 3.925, 10.614], [1.988, 6.826, 7.703], [3.808, 9.965, 0.98], [6.316, 7.82, 2.385], [8.007, 4.675, 5.764], [9.544, 1.382, 5.311]], "O": [[7.144, 0.642, 2.468], [9.347, 0.395, 9.795], [8.166, 10.55, 0.529], [3.068, 9.34, 4.754], [6.115, 2.156, 8.447], [2.683, 2.304, 10.942], [5.604, 6.416, 0.348], [6.153, 4.228, 7.436], [9.045, 8.478, 4.597], [8.393, 1.862, 0.37], [0.016, 1.486, 1.143], [0.817, 3.65, 7.026], [4.839, 9.124, 10.074], [3.181, 2.485, 8.599], [10.317, 5.353, 7.62], [2.425, 2.979, 5.446], [1.582, 9.93, 6.582], [5.92, 6.384, 8.45], [7.954, 9.419, 2.703], [0.98, 6.397, 11.014], [7.971, 10.554, 4.824], [3.308, 6.59, 10.818], [5.269, 3.908, 4.65], [6.574, 4.092, 9.804], [1.59, 4.803, 9.35], [3.601, 8.301, 8.05], [1.531, 7.794, 5.624], [9.483, 6.459, 5.714], [6.524, 0.047, 9.403], [4.625, 1.28, 10.102], [8.464, 4.171, 1.861], [10.764, 0.007, 7.523], [0.734, 8.39, 8.966], [1.326, 5.128, 5.257], [7.022, 3.144, 3.234], [2.285, 6.751, 2.98], [3.337, 0.641, 4.439], [0.424, 4.15, 0.284], [6.172, 6.13, 6.08], [0.62, 0.727, 5.489], [6.112, 9.843, 1.211], [1.058, 10.525, 10.015], [7.128, 5.546, 3.441], [8.173, 6.287, 10.323], [9.939, 7.687, 7.694], [6.155, 1.728, 4.913], [5.161, 10.22, 4.16], [1.008, 2.079, 3.179], [1.986, 8.568, 10.968], [9.555, 3.356, 6.469], [0.475, 2.15, 9.439], [10.675, 6.912, 3.74], [9.763, 8.012, 10.048], [9.683, 1.83, 3.038], [7.473, 8.507, 9.805], [4.098, 7.622, 1.721], [4.538, 6.655, 3.796]]}}, "structure_relaxed_by_dft": {"cubic_cell_side_angstrom": 10.894, "positions_angstrom": {"Al": [[1.852, 1.281, 4.197], [6.459, 5.81, 10.035], [1.163, 6.32, 4.157], [7.96, 2.18, 2.026], [5.477, 5.613, 4.545], [10.794, 0.528, 8.955], [0.932, 2.388, 0.124], [6.381, 9.547, 10.385], [6.367, 0.206, 4.057], [1.686, 3.219, 8.465]], "B": [[0.607, 10.617, 6.284], [9.81, 6.533, 6.914], [4.343, 6.905, 0.686], [6.265, 3.49, 8.587], [1.026, 5.019, 10.462], [7.211, 10.283, 1.714], [3.771, 10.047, 4.218], [3.45, 6.989, 2.872], [8.519, 0.628, 10.737], [9.578, 7.25, 4.55], [8.299, 9.481, 4.005], [10.361, 7.95, 8.873], [5.989, 5.646, 7.343], [4.197, 8.438, 8.832], [1.989, 8.661, 5.555], [5.833, 2.894, 4.272], [3.52, 2.011, 9.84], [10.662, 1.757, 2.344], [2.045, 7.141, 0.034], [7.295, 4.431, 2.776], [1.682, 3.651, 5.488], [1.26, 9.142, 9.874], [8.379, 7.474, 10.058], [5.766, 1.116, 9.241], [10.555, 4.17, 6.804]], "Na": [[8.214, 10.082, 7.759], [9.935, 5.852, 1.5], [4.479, 2.458, 6.541], [8.803, 3.838, 10.435], [1.917, 6.58, 7.667], [3.684, 10.119, 1.047], [6.19, 7.806, 2.529], [7.887, 4.597, 5.68], [9.502, 1.43, 5.222]], "O": [[6.957, 0.671, 2.427], [9.193, 0.42, 9.566], [8.076, 10.389, 0.523], [3.018, 9.002, 4.729], [6.123, 2.139, 8.371], [2.66, 2.212, 10.868], [5.579, 6.416, 0.51], [6.19, 4.224, 7.399], [9.085, 8.508, 4.576], [8.139, 1.861, 0.297], [10.758, 1.395, 1.015], [1.071, 3.683, 6.847], [4.73, 8.922, 9.894], [3.261, 2.482, 8.548], [10.469, 5.437, 7.422], [2.454, 2.579, 5.263], [1.422, 9.534, 6.461], [5.861, 6.335, 8.48], [7.862, 9.328, 2.713], [0.943, 6.336, 0.029], [7.865, 10.508, 4.815], [3.273, 6.54, 10.799], [5.099, 3.917, 4.726], [6.499, 4.053, 9.786], [1.649, 4.759, 9.282], [3.548, 8.04, 7.859], [1.468, 7.389, 5.514], [9.26, 6.441, 5.67], [6.449, 10.862, 9.201], [4.664, 1.263, 10.069], [8.165, 4.154, 1.801], [10.614, 0.092, 7.277], [0.773, 8.29, 8.857], [1.362, 4.7, 4.746], [6.778, 3.142, 3.232], [2.139, 6.716, 2.783], [3.16, 0.253, 3.683], [0.373, 4.078, 0.31], [6.035, 6.155, 6.089], [0.637, 0.437, 5.132], [6.0, 9.697, 1.198], [1.102, 10.457, 9.802], [6.924, 5.546, 3.455], [8.19, 6.15, 10.357], [9.705, 7.651, 7.68], [5.83, 1.674, 4.835], [5.126, 9.894, 4.16], [0.936, 2.061, 2.976], [1.94, 8.523, 0.014], [9.615, 3.437, 6.32], [0.505, 2.176, 9.239], [10.396, 6.704, 3.623], [9.684, 7.962, 10.036], [9.432, 1.874, 2.949], [7.356, 8.271, 9.736], [4.059, 7.696, 1.802], [4.284, 6.567, 3.842]]}}, "run_times": ["melt and quench on the learned potential PET-MAD-S 1.6 (with VASP's single points, to correct its pressure), 6 runs (100 to 101 atoms): 2,923 to 7,580 s each on 4 vCPUs (AMD EPYC, Intel Xeon).", "r²SCAN+rVV10 relaxation in VASP, 6 runs (100 to 101 atoms): 648 to 2,015 s each on 16 vCPUs (AMD EPYC, Intel Xeon).", "r²SCAN response to a field in VASP, 4 runs (100 to 101 atoms): 761 to 1,367 s each on 16 vCPUs (AMD EPYC, Intel Xeon).", "r²SCAN+rVV10 force constants in VASP, 4 runs (100 to 101 atoms): 742 to 1,120 s each on 16 vCPUs (AMD EPYC).", "r²SCAN+rVV10 elastic constants in VASP, 5 runs (100 to 101 atoms): 1,294 to 1,968 s each on 16 vCPUs (AMD EPYC, Intel Xeon).", "HSE06 levels in VASP, 4 runs (100 to 101 atoms): 113 to 189 s each on 16 vCPUs (AMD EPYC).", "r²SCAN optical spectrum in VASP, 4 runs (100 to 101 atoms): 393 to 718 s each on 16 vCPUs (AMD EPYC, Intel Xeon).", "r²SCAN response to a field in VASP (again, by damped steps, as the Born charges had missed their sum rule), 2 runs (101 atoms): 1,929 to 2,398 s each on 16 vCPUs (AMD EPYC).", "r²SCAN+rVV10 elastic constants in VASP, with no result: 1,851 s on 16 vCPUs (AMD EPYC)."]}